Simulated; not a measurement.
{"material": "amorphous SiO₂/largely crystalline HfO₂ with an oxide layer of 50% Ce and 50% Li", "family": "dipole layers between amorphous silica and largely crystalline hafnia", "design": {"dopant": "Li", "codopant": "Ce", "share": 50}, "added_cations_1e14_per_cm2": {"Ce": 3.63, "Li": 3.63}, "method": "Learned potentials made this structure. NEP89 quenched the two films, and PET-MAD relaxed them, and then, with every mass set to 25 u, melted the middle of the stack at 5000 K, held it at 3200 K for 4.5 ps, cooled it to 1400 K in 9 ps and then to 100 K, and relaxed it. r²SCAN at 500 eV (PAW, Γ point, dipole correction) then relaxed it for up to 12 steps, towards 0.12 eV/Å. Atoms tagged 0 stayed where the potentials put them, and those tagged 2 moved as one body. The undoped stacks' and crystalline oxides' values were calculated beforehand in the DFT code, with the same PAW files. A threshold shift is the vacuum step of a blank, which is the same stack with a layer of HfO₂, less this stack's.", "check_against_measurements": "This method missed its check: for six elements, differences between mean shifts were 0.32 V off, where 0.25 was allowed and predicting no change gives 0.44. That supports a large change's direction, and not its size. The other quantities are unchecked. No measured shift was compared for Ce. No measured shift was compared for Li.", "limits": "There is no silicon channel, gate metal or fixed charge, and the layer was put at the interface by hand. The potentials have no explicit long-range electrostatics. PET-MAD's energies favour large dipoles more than r²SCAN's do, so it probably exaggerates differences between layers. The slab's free faces can set its gap. The melt's height is fixed by an assumed volume for each oxide, which the added thickness mostly repeats.", "note": "This is one small glass. Its step scatters from glass to glass by 0.6 to 1.2 V, depending on the layer, so only the mean of many is a prediction. A state's shares are as the DFT code divides it among the atoms, and another division would give other shares.", "zero_of_the_shifts": "The blank only adds HfO₂ to HfO₂, which should shift nothing, yet its vacuum step lies 0.26 ± 0.05 V from that of the stack with no layer, for an unknown cause. So the zero of these shifts is unsure by about that much, and those from the blank were mostly more negative than the measured ones.", "threshold_shift_of_all_cells_V": {"mean": -0.729, "standard_error": 0.064, "cells": 121, "mean_from_the_stack_with_no_layer": -0.467}, "r2SCAN": {"vacuum_step_hafnia_less_silica_eV": 0.52, "slab_gap_eV": 0.347, "highest_filled_state_shares": {"O": 0.95, "Si": 0.0, "Hf": 0.05, "Ce": 0.0, "Li": 0.0}, "lowest_empty_state_shares": {"O": 0.02, "Si": 0.0, "Hf": 0.0, "Ce": 0.98, "Li": 0.0}, "threshold_shift_V": -1.859, "largest_force_left_eV_per_angstrom": 0.088, "dopants": {"Ce": {"effective_coordination_number": 3.93, "oxygen_bond_angstrom": 2.18, "share_of_its_oxygens_on_Si": 0.44, "share_of_its_oxygens_on_Hf": 0.75}, "Li": {"effective_coordination_number": 3.29, "oxygen_bond_angstrom": 2.005, "share_of_its_oxygens_on_Si": 0.71, "share_of_its_oxygens_on_Hf": 0.79}}, "Si_O_Si_bridges": 40, "oxygens_on_one_Si": 17, "O_O_bonds": 0}, "structure_from_the_learned_potentials": {"cell_angstrom": [10.5, 10.5, 29.0], "elements": "O Si O O O O Si O O O Si O O O Si O O Si O Si O Si O O O Si O Si Si O Si Si O O O O Si O O O O O Si O O O O O Si Si Si Si O O O O O O O O Si O O Si Si Si O O Si O Si O Hf O O O Hf Hf Hf O O O Hf Hf O O O Hf Hf O O Hf O O O O Hf O O Hf Hf Hf O O O O O O Hf O Hf O O O O O Hf O Hf Hf O Hf O Hf O O O O O O Hf O Hf O O O O O Hf Hf O O O O O O O Ce O Li O Ce O O Li Li O Ce Li Ce O O", "tags": "101011110110010110111010100010111101110000100001001010100100000101101100222222211122122112121111122112221122211121212121212121212211221212111211111111111111111111", "positions_angstrom": [[10.464, 7.797, 18.45], [9.276, 6.598, 9.03], [1.226, 9.811, 10.283], [2.996, 5.014, 5.313], [3.84, 5.783, 11.735], [5.888, 4.944, 12.911], [6.583, 7.774, 16.581], [9.101, 10.326, 10.176], [1.563, 6.036, 7.044], [8.809, 6.247, 10.535], [0.01, 0.146, 10.903], [9.256, 2.443, 7.598], [2.486, 1.594, 9.037], [8.11, 10.41, 15.208], [8.118, 1.306, 7.486], [6.493, 9.801, 10.638], [1.649, 6.277, 12.541], [5.619, 5.34, 8.584], [2.874, 7.984, 10.861], [2.808, 9.569, 10.53], [7.808, 8.16, 17.597], [3.418, 9.474, 7.567], [0.422, 1.706, 10.704], [8.483, 7.932, 8.512], [3.7, 8.02, 13.326], [4.455, 5.193, 6.016], [5.246, 6.572, 5.654], [1.819, 4.564, 6.38], [6.434, 10.273, 14.971], [4.248, 5.209, 7.674], [2.999, 7.081, 12.189], [1.481, 2.633, 9.891], [9.63, 2.146, 13.276], [2.346, 3.891, 13.432], [0.328, 7.123, 8.976], [5.913, 7.383, 11.611], [0.248, 0.978, 13.592], [3.607, 10.341, 11.708], [0.644, 3.569, 8.885], [4.739, 2.2, 7.73], [10.146, 8.079, 6.602], [4.772, 8.794, 6.991], [8.168, 2.55, 12.581], [6.522, 4.073, 8.065], [7.016, 1.912, 6.452], [3.622, 9.763, 9.17], [6.17, 6.789, 8.112], [6.787, 9.129, 13.667], [5.922, 2.996, 6.974], [5.887, 7.631, 6.738], [7.58, 0.457, 10.312], [8.675, 8.676, 7.086], [10.392, 10.308, 12.494], [8.685, 10.321, 7.135], [7.587, 1.377, 11.638], [0.257, 4.085, 6.277], [2.465, 3.141, 6.902], [2.21, 3.664, 10.931], [2.119, 8.528, 7.42], [7.323, 1.287, 8.901], [10.026, 3.853, 7.731], [3.101, 0.407, 6.834], [5.366, 3.873, 5.714], [5.447, 5.824, 11.661], [0.922, 7.451, 7.483], [9.031, 5.226, 11.844], [8.226, 3.828, 11.588], [9.201, 5.213, 8.131], [1.619, 4.635, 12.201], [5.718, 5.23, 10.164], [3.167, 1.871, 7.582], [7.318, 8.254, 6.248], [9.618, 2.437, 22.157], [8.263, 9.441, 23.618], [3.013, 5.937, 23.628], [8.263, 5.937, 23.619], [9.631, 5.936, 22.151], [6.962, 4.185, 23.257], [9.631, 9.438, 22.149], [9.489, 5.919, 20.135], [4.375, 5.585, 19.925], [9.303, 9.508, 20.011], [1.716, 7.687, 23.258], [6.968, 7.688, 23.249], [3.872, 4.01, 17.877], [8.205, 0.701, 21.668], [5.813, 2.439, 23.686], [5.363, 9.257, 12.359], [8.649, 7.595, 19.419], [2.955, 4.18, 21.677], [1.786, 8.84, 15.432], [1.708, 0.689, 23.265], [5.821, 9.114, 16.026], [1.481, 9.891, 19.874], [7.189, 5.992, 19.236], [9.064, 0.963, 17.702], [3.178, 0.565, 19.601], [0.561, 2.437, 23.687], [5.484, 4.185, 21.873], [2.777, 4.09, 19.582], [5.131, 2.5, 16.996], [4.379, 5.938, 22.155], [0.235, 4.185, 21.874], [5.823, 5.942, 23.677], [1.864, 1.137, 13.456], [9.501, 2.463, 20.008], [2.967, 7.69, 21.673], [5.483, 0.691, 21.873], [4.367, 2.439, 22.164], [1.619, 2.274, 18.899], [1.863, 1.779, 16.899], [5.353, 7.012, 17.385], [5.824, 9.436, 23.679], [3.764, 1.111, 17.715], [5.494, 7.689, 21.861], [4.009, 2.409, 20.12], [6.962, 0.69, 23.256], [3.536, 2.342, 15.567], [4.378, 9.439, 22.157], [7.072, 4.883, 14.571], [3.004, 2.44, 23.646], [1.633, 7.729, 19.607], [8.206, 4.178, 21.669], [8.407, 4.189, 19.479], [0.572, 5.941, 23.682], [9.48, 4.631, 17.923], [3.012, 9.44, 23.629], [5.856, 4.234, 16.068], [0.235, 0.692, 21.874], [2.954, 0.701, 21.678], [5.549, 5.218, 18.375], [7.235, 2.807, 13.866], [1.71, 4.184, 23.264], [8.255, 2.439, 23.637], [1.685, 5.737, 19.599], [0.246, 7.688, 21.864], [9.917, 7.13, 15.736], [8.218, 7.69, 21.664], [10.314, 0.67, 19.292], [10.399, 5.086, 16.3], [1.852, 5.814, 16.163], [0.571, 9.435, 23.68], [6.64, 3.45, 18.493], [8.851, 4.275, 15.301], [0.027, 4.605, 11.921], [4.331, 9.56, 20.041], [0.938, 0.15, 17.539], [3.062, 7.371, 16.048], [0.591, 3.138, 16.264], [4.606, 8.123, 18.936], [0.056, 0.646, 15.154], [10.171, 9.002, 16.373], [7.015, 6.784, 15.37], [8.44, 5.95, 13.131], [6.884, 7.994, 10.05], [2.542, 9.66, 13.817], [2.879, 7.941, 18.135], [3.714, 2.236, 13.509], [7.96, 7.628, 13.863], [8.682, 1.927, 15.92], [6.272, 1.226, 15.999], [5.123, 0.296, 13.912]]}, "structure_after_r2SCAN": {"cell_angstrom": [10.5, 10.5, 29.0], "elements": "O Si O O O O Si O O O Si O O O Si O O Si O Si O Si O O O Si O Si Si O Si Si O O O O Si O O O O O Si O O O O O Si Si Si Si O O O O O O O O Si O O Si Si Si O O Si O Si O Hf O O O Hf Hf Hf O O O Hf Hf O O O Hf Hf O O Hf O O O O Hf O O Hf Hf Hf O O O O O O Hf O Hf O O O O O Hf O Hf Hf O Hf O Hf O O O O O O Hf O Hf O O O O O Hf Hf O O O O O O O Ce O Li O Ce O O Li Li O Ce Li Ce O O", "tags": "101011110110010110111010100010111101110000100001001010100100000101101100222222211122122112121111122112221122211121212121212121212211221212111211111111111111111111", "positions_angstrom": [[10.178, 7.784, 18.208], [9.276, 6.598, 9.03], [1.145, 9.812, 10.201], [2.996, 5.014, 5.313], [3.705, 5.789, 11.587], [5.634, 4.862, 12.859], [6.314, 7.822, 16.431], [9.027, 10.27, 10.199], [1.563, 6.036, 7.044], [8.746, 6.274, 10.506], [-0.052, 0.128, 10.878], [9.256, 2.443, 7.598], [2.486, 1.594, 9.037], [7.998, 10.497, 15.094], [8.118, 1.306, 7.486], [6.429, 9.768, 10.578], [1.514, 6.319, 12.425], [5.619, 5.34, 8.584], [2.752, 7.959, 10.735], [2.721, 9.55, 10.474], [7.537, 8.2, 17.424], [3.418, 9.474, 7.567], [0.324, 1.687, 10.62], [8.483, 7.932, 8.512], [3.598, 8.002, 13.215], [4.455, 5.193, 6.016], [5.246, 6.572, 5.654], [1.819, 4.564, 6.38], [6.317, 10.349, 14.867], [4.248, 5.209, 7.674], [2.881, 7.085, 12.073], [1.44, 2.604, 9.889], [9.522, 2.196, 13.158], [2.253, 4.042, 13.452], [0.328, 7.123, 8.976], [5.811, 7.35, 11.58], [0.199, 1.106, 13.507], [3.464, 10.285, 11.698], [0.644, 3.569, 8.885], [4.739, 2.2, 7.73], [10.146, 8.079, 6.602], [4.772, 8.794, 6.991], [8.05, 2.57, 12.498], [6.522, 4.073, 8.065], [7.016, 1.912, 6.452], [3.622, 9.763, 9.17], [6.17, 6.789, 8.112], [6.703, 9.142, 13.589], [5.922, 2.996, 6.974], [5.887, 7.631, 6.738], [7.518, 0.426, 10.297], [8.675, 8.676, 7.086], [10.374, 10.348, 12.484], [8.685, 10.321, 7.135], [7.469, 1.369, 11.595], [0.257, 4.085, 6.277], [2.465, 3.141, 6.902], [2.108, 3.625, 10.979], [2.119, 8.528, 7.42], [7.323, 1.287, 8.901], [10.026, 3.853, 7.731], [3.101, 0.407, 6.834], [5.366, 3.873, 5.714], [5.313, 5.809, 11.616], [0.922, 7.451, 7.483], [8.894, 5.226, 11.801], [8.107, 3.832, 11.481], [9.201, 5.213, 8.131], [1.488, 4.667, 12.185], [5.676, 5.19, 10.154], [3.167, 1.871, 7.582], [7.318, 8.254, 6.248], [9.314, 2.452, 21.924], [7.959, 9.456, 23.385], [2.708, 5.952, 23.395], [7.959, 5.951, 23.386], [9.327, 5.951, 21.918], [6.658, 4.199, 23.024], [9.327, 9.453, 21.916], [9.205, 5.922, 19.892], [4.079, 5.62, 19.691], [9.034, 9.516, 19.767], [1.412, 7.701, 23.025], [6.664, 7.702, 23.016], [3.617, 4.013, 17.657], [7.9, 0.716, 21.434], [5.509, 2.454, 23.453], [5.286, 9.248, 12.296], [8.358, 7.608, 19.224], [2.651, 4.194, 21.444], [1.578, 8.948, 15.19], [1.404, 0.704, 23.032], [5.617, 9.183, 15.864], [1.205, 9.866, 19.71], [6.904, 6.0, 19.007], [8.863, 1.071, 17.546], [2.887, 0.545, 19.381], [0.257, 2.452, 23.454], [5.18, 4.199, 21.64], [2.484, 4.08, 19.352], [4.909, 2.462, 16.992], [4.075, 5.952, 21.922], [-0.069, 4.199, 21.641], [5.519, 5.957, 23.444], [1.785, 1.341, 13.266], [9.23, 2.503, 19.8], [2.663, 7.704, 21.44], [5.178, 0.706, 21.64], [4.062, 2.453, 21.931], [1.334, 2.226, 18.678], [1.559, 1.739, 16.654], [5.061, 7.066, 17.2], [5.52, 9.45, 23.446], [3.461, 1.062, 17.466], [5.19, 7.704, 21.628], [3.742, 2.404, 19.851], [6.657, 0.705, 23.023], [3.324, 2.351, 15.413], [4.074, 9.454, 21.924], [6.87, 4.912, 14.483], [2.7, 2.455, 23.413], [1.334, 7.728, 19.416], [7.901, 4.193, 21.436], [8.118, 4.196, 19.299], [0.267, 5.955, 23.448], [9.133, 4.586, 17.682], [2.708, 9.455, 23.396], [5.665, 4.154, 15.908], [-0.069, 0.706, 21.641], [2.65, 0.716, 21.445], [5.265, 5.248, 18.18], [7.102, 2.825, 13.768], [1.406, 4.199, 23.031], [7.951, 2.454, 23.404], [1.405, 5.731, 19.332], [-0.059, 7.703, 21.631], [9.604, 7.22, 15.467], [7.914, 7.704, 21.431], [10.063, 0.695, 19.166], [10.173, 5.192, 16.174], [1.581, 5.968, 16.002], [0.267, 9.449, 23.447], [6.328, 3.427, 18.351], [8.695, 4.348, 15.109], [-0.107, 4.615, 11.933], [4.07, 9.576, 19.804], [0.664, 0.083, 17.408], [2.857, 7.487, 15.861], [0.43, 3.281, 16.144], [4.305, 8.081, 18.8], [0.062, 0.85, 15.093], [9.969, 9.074, 16.213], [6.739, 6.801, 15.242], [8.203, 5.965, 13.02], [6.951, 7.943, 10.14], [2.439, 9.779, 13.57], [2.582, 7.989, 17.937], [3.679, 2.417, 13.457], [7.972, 7.621, 13.932], [8.48, 2.067, 15.821], [6.104, 1.267, 15.909], [5.071, 0.37, 13.75]]}, "run_times": ["melt and quench of 2 cells with the learned potential PET-MAD, 64 runs (162 atoms): 2,129 to 5,358 s each on 4 vCPUs (AMD EPYC, Intel Xeon).", "r²SCAN relaxation, 128 runs (162 atoms): 332 to 5,263 s each on 16 vCPUs (AMD EPYC, Intel Xeon).", "HSE06 single point, 4 runs (162 atoms): 456 to 1,578 s each on 16 vCPUs (AMD EPYC, Intel Xeon)."]}